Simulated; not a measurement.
{"step": "CHCH2NH2* → CCH2NH2* + H*", "face": "CoSi₂(110)", "about": "Part of a network of reactions for the thermal atomic layer deposition of CoSi2 on itself. The slab was cut from the crystal at rev-vdW-DF2's lattice (a = 5.349 Å), and is 7.6 Å thick, with its lowest 60% of atoms held and Co and Si outermost. In rev-vdW-DF2 its surface energy is 16% above that of the lowest face that was tried, (111), at chemical potentials midway between those of the film's equilibria with its two neighbouring solids. In rev-vdW-DF2's tests of this slab with Cl, CO and an adatom, a finer k-mesh than the energies' moved an energy of adsorption by up to 0.03 eV (1.8%), a wider cell (where the site was the same) by 0.02 eV (1.3%), and more held layers by 0.03 eV (1.8%), where the percentages are of those energies' mean size.", "method": "Plane-wave PAW DFT in our DFT code. rev-vdW-DF2 made the structures and vibrations, from starts that learned potentials proposed, and r²SCAN+rVV10, optB88-vdW and RPBE are single points on those structures. optB88-vdW is close kin to rev-vdW-DF2, so their agreement shows little, and RPBE has no dispersion, so it binds large fragments too weakly. A star marks what is adsorbed. Each fragment is alone in its cell on a clean face, where a film that grows is crowded and rough. Energies are electronic, with no zero-point energy unless they say so. The slab is Co30Si60, with its lowest 54 atoms held, in a cell of 1.21 nm² by 25 Å, with a dipole correction. Its k-mesh is 2×2 shifted for structures and 3×3 shifted for energies, which are extrapolated from a Gaussian smearing of 0.2 eV. Each energy had a search for lower electronic states. rev-vdW-DF2's also tested for a magnet, and the other methods have spin only where it found one. Wavenumbers are with the slab held still, so by the reduced mass the stretch of a bond to one of its atoms is too low, by up to about half where that atom is much the lighter. Reactants and products are each at their lowest found, and apart, from runs that aren't among those timed here. Atoms count as bonded within 1.22 times the sum of their covalent radii plus 0.1 Å, and hollows of different stacking aren't told apart.", "search": "The learned potential PET-MAD began 18 scans and 40 guesses with the bonds half made, and refined the lowest, which it also tried at 24 other places. Another learned potential climbed from 32 copies of the lowest tops. DFT tried 2 of the lowest paths, and a lower one may exist. Moves between sites and conformers are taken to be faster than the step. One calculator jumped between all these structures, which is the likely cause of any warning on its trajectory's energy.", "known_errors": ["Against 15 barriers of small molecules on Ru, Rh, Ir and NiAl, derived from measurements (three are those of functionals that match molecular beams, one of them RPBE), the mean absolute error was 0.41 eV (46% of the mean size) in rev-vdW-DF2, 0.50 (55%) in r²SCAN+rVV10, 0.35 (39%) in optB88-vdW and 0.16 (18%) in RPBE. On average rev-vdW-DF2 put the 7 from the gas 0.56 eV (77%) too low, the 5 splittings on the surface 0.29 eV (31%) too low and the 3 recombinations 0.28 eV (22%) too high. In rev-vdW-DF2, 29 differences between them of over 0.2 eV (0.87 on average) were 58% off, and 86% had the right sign. So rev-vdW-DF2 missed our pass mark (0.2 eV and 25%, with differences under 50% off and 85% right in sign). RPBE met it. Trends between faces are barely tested. No measured case had a halogen, a precursor or a large ligand, or was on Mo or a silicide.", "A random 162 steps were searched again on PET-MAD alone, about three times as hard and from another seed. In rev-vdW-DF2 its top was over 0.1 eV lower (about 14% of a typical barrier) in 24, and that much higher in 11. Only 10 of the lower ones were converged saddles that lead to the products, and those were at most 0.5 eV lower.", "As a test of the program alone, VASP made r²SCAN+rVV10 single points on the same structures for 1099 steps of smaller fragments without spin. Its barriers differed from our DFT code's by a mean 0.004 eV (0.6% of their mean size), and by at most 0.03."], "outcome": "The top is a saddle that was converged on DFT's forces, with a negative curvature along its mode. DFT relaxations from its two sides gave the structures before and after it. Those could stop at 0.05 eV/Å, so either may be a shelf and no true minimum.", "top_above_the_reactants_eV": {"rev-vdW-DF2": 1.45, "r²SCAN+rVV10": 1.51, "optB88-vdW": 1.49, "RPBE": 1.44, "range": "0.07 eV, 5% of their mean size (0.06 eV without RPBE)"}, "reaction_energy_eV": {"rev-vdW-DF2": 0.77, "r²SCAN+rVV10": 0.64, "optB88-vdW": 0.82, "RPBE": 0.73, "range": "0.18 eV, 24% of their mean size (0.18 eV without RPBE)", "signs": "agree"}, "rates": {"about": "By transition-state theory, at kT/h over the highest in free energy of the top and the two sides, with no tunnelling, diffusion or count of equivalent paths. Where two fragments meet, a constant is per site, and is to be multiplied by both coverages. The adsorbate's atoms vibrate harmonically on a rigid slab, with imaginary modes and those under 50 cm⁻¹ raised to that, which understates the entropy of what is loosely bound.", "°C": [200, 300, 400], "forward": {"rev-vdW-DF2_zero_point_change_to_the_top_eV": -0.16, "rev-vdW-DF2_prefactor_over_the_top_at_300_°C_per_s": "2.3e+13", "log10_rate_constant_per_s": {"rev-vdW-DF2": [-0.4, 2.1, 3.8], "r²SCAN+rVV10": [-1.1, 1.5, 3.4], "optB88-vdW": [-0.8, 1.7, 3.6], "RPBE": [-0.3, 2.2, 3.9], "range": [0.8, 0.7, 0.5], "range_without_RPBE": [0.7, 0.6, 0.4]}}, "backward": {"rev-vdW-DF2_zero_point_change_to_the_top_eV": -0.04, "rev-vdW-DF2_prefactor_over_the_top_at_300_°C_per_s": "1.0e+13", "log10_rate_constant_per_s": {"rev-vdW-DF2": [6.1, 7.4, 8.3], "r²SCAN+rVV10": [4.0, 5.7, 6.8], "optB88-vdW": [6.2, 7.5, 8.3], "RPBE": [5.9, 7.2, 8.1], "range": [2.2, 1.8, 1.5], "range_without_RPBE": [2.2, 1.8, 1.5]}}}, "in_rev-vdW-DF2": {"apart": {"CHCH2NH2*": "C to 2 Si; N to 1 Co", "CCH2NH2*": "C to 2 Co and 2 Si; N to 1 Co", "H*": "H to 1 Co and 1 Si"}, "along_the_path": {"before": {"eV_against_the_top_on_the_structures_mesh": -0.25, "parting_C1–H2_Å": 1.17, "bonded": "C to 1 Co and 2 Si; H to 1 Co; N to 1 Co"}, "top": {"eV_against_the_top_on_the_structures_mesh": 0.0, "parting_C1–H2_Å": 1.59, "bonded": "C to 1 Co and 2 Si; H to 1 Co; N to 1 Co"}, "after": {"eV_against_the_top_on_the_structures_mesh": -0.59, "parting_C1–H2_Å": 2.78, "bonded": "C to 2 Co and 2 Si; H to 1 Co and 1 Si; N to 1 Co"}}, "at_the_top": {"bonds_to_the_slab_Å": {"C1–Co(s)": [1.9], "C1–Si(s)": [1.94, 1.94], "H2–Co(s)": [1.53], "N6–Co(s)": [2.13]}, "own_bonds_Å": {"C1–C3": 1.53, "C3–H4": 1.1, "C3–H5": 1.1, "C3–N6": 1.49, "N6–H7": 1.02, "N6–H8": 1.02}, "bader_charge_e": -1.26, "bader_charges_e": {"C1": -1.34, "H2": -0.07, "C3": 0.34, "H4": 0.03, "H5": 0.03, "N6": -0.98, "H7": 0.37, "H8": 0.37}, "work_function_eV": {"clean": 5.09, "with_it": 4.17}, "d_band_centre_of_the_bonded_atoms_when_clean_eV": -1.17, "largest_move_of_a_slab_atom_Å": 0.26, "wavenumbers_cm-1": "666i 99 182 200 308 394 449 480 517 636 890 934 985 1082 1119 1274 1292 1429 1583 1829 2938 2982 3370 3445", "structure_Å": "C1 0.00 0.00 1.09; H2 -0.48 1.43 1.59; C3 0.21 -0.61 2.48; H4 0.95 -0.04 3.05; H5 -0.73 -0.62 3.05; N6 0.70 -2.00 2.26; H7 1.62 -2.15 2.67; H8 0.06 -2.70 2.67; Co(s) -0.54 1.50 0.06; Si(s) 1.62 0.02 0.03; Si(s) -1.28 -0.99 0.03; Co(s) 0.78 -2.23 0.14"}}, "run_times": ["a search for a fragment's poses with the learned potential PET-MAD (98 atoms): 643 s on 16 vCPUs (Intel Xeon).", "a search for a step's saddles with the learned potential PET-MAD (98 atoms): 571 s on 16 vCPUs (Intel Xeon).", "rev-vdW-DF2 search for a saddle and its ends in our DFT code, with the learned potential PET-MAD choosing the steps (98 atoms): 1,423 s on 16 vCPUs (Intel Xeon).", "rev-vdW-DF2 relaxation of a slab in our DFT code (90 atoms): 25 s on 16 vCPUs (AMD EPYC).", "rev-vdW-DF2 single point on a slab in our DFT code, with a search for lower electronic states, 3 runs (90 to 98 atoms): 59 to 470 s each on 16 vCPUs (AMD EPYC, Intel Xeon).", "r²SCAN+rVV10 single point on a slab in our DFT code, with a search for lower electronic states, 2 runs (90 to 98 atoms): 132 to 389 s each on 16 vCPUs (AMD EPYC, Intel Xeon).", "optB88-vdW single point on a slab in our DFT code, with a search for lower electronic states, 2 runs (90 to 98 atoms): 75 to 154 s each on 16 vCPUs (AMD EPYC, Intel Xeon).", "RPBE single point on a slab in our DFT code, with a search for lower electronic states, 2 runs (90 to 98 atoms): 38 to 80 s each on 16 vCPUs (AMD EPYC, Intel Xeon).", "searches for saddles and their ends with a learned potential, and not DFT (98 atoms): 21 s on one shared H100.", "rev-vdW-DF2 force constants of an adsorbate by finite differences in our DFT code, 2 runs (98 atoms): 299 to 396 s each on 16 vCPUs (AMD EPYC)."]}